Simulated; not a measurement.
{"formula": "YMnGe", "space_group": "Pnma", "property": "shifts of the vibrations at Γ with pressure", "method": {"name": "harmonic modes at Γ, from force constants by displacements in r²SCAN, in cells with 2% less and more volume, with the shape and atoms relaxed, in the same magnetic order", "program": "The DFT code, with our own scripts for the modes and their slopes", "known_error": "In our only test on a metal, Sb, the slope was nearly twice the measured one, while in 14 insulators without moments, half of 62 measured slopes, all under 10 cm⁻¹ per GPa, were met within 0.4."}, "notes": ["A Grüneisen parameter is −d ln ν/d ln V, and a slope is that times the frequency over the bulk modulus, both at zero pressure and 0 K.", "In our tests, two codes' Grüneisen parameters differed by up to 0.15 for lines above 170 cm⁻¹, and mostly by up to 0.4 for those from 90 to 150, and none under 90 was compared. For a line near 90 cm⁻¹ that pressure softens fast, they were −5.9 and −4.4.", "In our tests on 20 non-magnetic metals in r²SCAN, 1.5 times the k-points along each axis changed the highest line's Grüneisen parameter by 3% or less in 18, and by 10 and 14% in the other two.", "The magnetic order lowers the symmetry, and so splits some lines. Their means are given.", "The k-points can move a metal's low modes far: in our tests a denser mesh raised one by half in one metal, and made a large imaginary one real in another.", "The remaining notes are on the crystal's structure and ground state.", "A real form can lie above another if it is made at high pressure or temperature. DFT can also misrank two forms, as r²SCAN puts rutile above anatase, and hcp Co above bcc.", "A non-collinear magnetic order, of which none was calculated, may be lower.", "r²SCAN can give a metal moments that are too large, or that the real one lacks, and can choose the wrong order.", "r²SCAN's large moments on Mn made several metals' volumes over 5% too large in our tests."], "caution": "Some of these results are doubtful; see the notes after them.", "values": {"highest_mode_slope_cm-1_per_GPa": 4.5, "highest_mode_gruneisen_parameter": 1.61, "least_gruneisen_parameter_of_modes_from_50_cm-1": 0.6, "modes": [{"frequency_cm-1": 94, "symmetry": "Ag", "allowed_in": "Raman", "gruneisen_parameter": 0.6, "slope_cm-1_per_GPa": 0.7, "kinetic_energy_and_motion": "Ge 42%, Mn 30%, Y 28%"}, {"frequency_cm-1": 105, "symmetry": "B1u", "allowed_in": "infrared", "gruneisen_parameter": 1.4, "slope_cm-1_per_GPa": 1.8, "kinetic_energy_and_motion": "Ge 40%, Mn 36%, Y 24%"}, {"frequency_cm-1": 112, "symmetry": "Ag", "allowed_in": "Raman", "gruneisen_parameter": 0.9, "slope_cm-1_per_GPa": 1.3, "kinetic_energy_and_motion": "Ge 52%, Y 39%"}, {"frequency_cm-1": 112, "symmetry": "B2g", "allowed_in": "Raman", "gruneisen_parameter": 2.1, "slope_cm-1_per_GPa": 2.9, "kinetic_energy_and_motion": "Ge 48%, Y 27%, Mn 25%; stretches Mn–Ge"}, {"frequency_cm-1": 113, "symmetry": "B1g", "allowed_in": "Raman", "gruneisen_parameter": 0.8, "slope_cm-1_per_GPa": 1.1, "kinetic_energy_and_motion": "Ge 45%, Y 44%"}, {"frequency_cm-1": 123, "symmetry": "B3g", "allowed_in": "Raman", "gruneisen_parameter": 1.3, "slope_cm-1_per_GPa": 2.0, "kinetic_energy_and_motion": "Ge 47%, Mn 45%"}, {"frequency_cm-1": 123, "symmetry": "Au", "allowed_in": "neither Raman nor infrared", "gruneisen_parameter": 1.5, "slope_cm-1_per_GPa": 2.2, "kinetic_energy_and_motion": "Mn 54%, Ge 45%"}, {"frequency_cm-1": 124, "symmetry": "B3u", "allowed_in": "infrared", "gruneisen_parameter": 1.6, "slope_cm-1_per_GPa": 2.4, "kinetic_energy_and_motion": "Ge 67%, Mn 18%, Y 16%"}, {"frequency_cm-1": 126, "symmetry": "B2g", "allowed_in": "Raman", "gruneisen_parameter": 1.3, "slope_cm-1_per_GPa": 2.0, "kinetic_energy_and_motion": "Mn 42%, Ge 35%, Y 23%"}, {"frequency_cm-1": 128, "symmetry": "B3u", "allowed_in": "infrared", "gruneisen_parameter": 1.6, "slope_cm-1_per_GPa": 2.5, "kinetic_energy_and_motion": "Y 73%, Mn 26%"}, {"frequency_cm-1": 137, "symmetry": "Au", "allowed_in": "neither Raman nor infrared", "gruneisen_parameter": 1.7, "slope_cm-1_per_GPa": 2.8, "kinetic_energy_and_motion": "Y 98%"}, {"frequency_cm-1": 143, "symmetry": "Ag", "allowed_in": "Raman", "gruneisen_parameter": 1.5, "slope_cm-1_per_GPa": 2.6, "kinetic_energy_and_motion": "Y 51%, Mn 42%"}, {"frequency_cm-1": 150, "symmetry": "B1u", "allowed_in": "infrared", "gruneisen_parameter": 1.9, "slope_cm-1_per_GPa": 3.6, "kinetic_energy_and_motion": "Mn 62%, Y 29%; stretches Mn–Ge"}, {"frequency_cm-1": 151, "symmetry": "B1g", "allowed_in": "Raman", "gruneisen_parameter": 1.5, "slope_cm-1_per_GPa": 2.8, "kinetic_energy_and_motion": "Mn 53%, Y 40%"}, {"frequency_cm-1": 152, "symmetry": "B3g", "allowed_in": "Raman", "gruneisen_parameter": 1.5, "slope_cm-1_per_GPa": 2.9, "kinetic_energy_and_motion": "Y 92%"}, {"frequency_cm-1": 158, "symmetry": "B3u", "allowed_in": "infrared", "gruneisen_parameter": 2.0, "slope_cm-1_per_GPa": 3.9, "kinetic_energy_and_motion": "Mn 64%, Y 28%; stretches Mn–Ge"}, {"frequency_cm-1": 161, "symmetry": "B2g", "allowed_in": "Raman", "gruneisen_parameter": 1.5, "slope_cm-1_per_GPa": 2.9, "kinetic_energy_and_motion": "Y 67%, Ge 19%"}, {"frequency_cm-1": 162, "symmetry": "B1u", "allowed_in": "infrared", "gruneisen_parameter": 1.6, "slope_cm-1_per_GPa": 3.2, "kinetic_energy_and_motion": "Y 71%, Ge 23%"}, {"frequency_cm-1": 166, "symmetry": "B2u", "allowed_in": "infrared", "gruneisen_parameter": 1.7, "slope_cm-1_per_GPa": 3.5, "kinetic_energy_and_motion": "Y 54%, Mn 38%"}, {"frequency_cm-1": 167, "symmetry": "Ag", "allowed_in": "Raman", "gruneisen_parameter": 1.5, "slope_cm-1_per_GPa": 3.1, "kinetic_energy_and_motion": "Mn 39%, Y 38%, Ge 23%"}, {"frequency_cm-1": 177, "symmetry": "B2g", "allowed_in": "Raman", "gruneisen_parameter": 1.35, "slope_cm-1_per_GPa": 2.9, "kinetic_energy_and_motion": "Mn 45%, Ge 44%"}, {"frequency_cm-1": 181, "symmetry": "B1u", "allowed_in": "infrared", "gruneisen_parameter": 1.49, "slope_cm-1_per_GPa": 3.3, "kinetic_energy_and_motion": "Ge 59%, Y 29%"}, {"frequency_cm-1": 182, "symmetry": "Ag", "allowed_in": "Raman", "gruneisen_parameter": 1.95, "slope_cm-1_per_GPa": 4.4, "kinetic_energy_and_motion": "Mn 48%, Ge 36%, Y 15%; stretches Mn–Ge"}, {"frequency_cm-1": 185, "symmetry": "B3u", "allowed_in": "infrared", "gruneisen_parameter": 1.59, "slope_cm-1_per_GPa": 3.6, "kinetic_energy_and_motion": "Ge 57%, Y 38%"}, {"frequency_cm-1": 186, "symmetry": "B2g", "allowed_in": "Raman", "gruneisen_parameter": 1.58, "slope_cm-1_per_GPa": 3.6, "kinetic_energy_and_motion": "Y 69%, Mn 18%"}, {"frequency_cm-1": 198, "symmetry": "B2g", "allowed_in": "Raman", "gruneisen_parameter": 1.6, "slope_cm-1_per_GPa": 3.9, "kinetic_energy_and_motion": "Mn 57%, Ge 40%; stretches Mn–Ge"}, {"frequency_cm-1": 206, "symmetry": "Ag", "allowed_in": "Raman", "gruneisen_parameter": 1.73, "slope_cm-1_per_GPa": 4.4, "kinetic_energy_and_motion": "Ge 40%, Mn 32%, Y 29%; stretches Mn–Ge"}, {"frequency_cm-1": 215, "symmetry": "Au", "allowed_in": "neither Raman nor infrared", "gruneisen_parameter": 1.47, "slope_cm-1_per_GPa": 3.9, "kinetic_energy_and_motion": "Ge 55%, Mn 44%; stretches Mn–Ge"}, {"frequency_cm-1": 215, "symmetry": "B1u", "allowed_in": "infrared", "gruneisen_parameter": 1.62, "slope_cm-1_per_GPa": 4.3, "kinetic_energy_and_motion": "Mn 59%, Ge 36%; stretches Mn–Ge"}, {"frequency_cm-1": 217, "symmetry": "B3u", "allowed_in": "infrared", "gruneisen_parameter": 1.37, "slope_cm-1_per_GPa": 3.6, "kinetic_energy_and_motion": "Mn 63%, Ge 34%; stretches Mn–Ge"}, {"frequency_cm-1": 222, "symmetry": "B3g", "allowed_in": "Raman", "gruneisen_parameter": 1.42, "slope_cm-1_per_GPa": 3.9, "kinetic_energy_and_motion": "Mn 51%, Ge 49%; stretches Mn–Ge"}, {"frequency_cm-1": 224, "symmetry": "B2u", "allowed_in": "infrared", "gruneisen_parameter": 1.4, "slope_cm-1_per_GPa": 3.9, "kinetic_energy_and_motion": "Ge 59%, Mn 37%; stretches Mn–Ge"}, {"frequency_cm-1": 226, "symmetry": "B1g", "allowed_in": "Raman", "gruneisen_parameter": 1.61, "slope_cm-1_per_GPa": 4.5, "kinetic_energy_and_motion": "Ge 48%, Mn 36%, Y 16%; stretches Mn–Ge"}], "bulk_modulus_GPa": 82, "percent_change_of_axes_for_1_percent_of_volume": {"a": 0.3, "b": 0.28, "c": 0.42}}, "structure": {"cell": {"a": 7.102, "b": 4.136, "c": 8.177}, "sites": [["Y", "4c", 0.0235, 0.25, 0.1753], ["Mn", "4c", 0.1389, 0.25, 0.5582], ["Ge", "4c", 0.2742, 0.25, 0.8797]], "relaxed_in": "r²SCAN", "starting_structure": "a measured one from the Crystallography Open Database"}, "ground_state": {"method": "r²SCAN", "program": "dft", "energy_above_hull_meV_per_atom": 12, "magnetic_order": "antiferromagnetic"}, "notes_on_the_results": {"notes": ["If it's really a metal, free electrons largely hide the infrared lines.", "A separate calculation of its harmonic spectrum, by frozen waves, found no imaginary mode at its own wavevectors.", "The remaining notes are on the crystal's structure and ground state.", "The crystal lies 12 meV per atom above another structure of this formula, one built by analogy with a form of YMnSi, in space group P4/nmm.", "In its magnetic order, a distortion strains the crystal by up to 0.3% and shifts atoms by up to 0.01 Å, which is averaged out in the structure that is given."]}, "run_times": {"this_property": ["r²SCAN relaxation in a fixed cell, 7 runs (24 atoms, 180 k-points, spin-polarised): from 43 s (1 step) to 1.8 min (4 steps) on 16 vCPUs (AMD EPYC), summing to 11 min.", "r²SCAN finite-difference Γ-point phonons with their ground state, 3 runs (24 atoms, 180 k-points, spin-polarised): 2.7 to 4.3 h each on 16 vCPUs (Intel Xeon), summing to 11 h.", "Together these used 182 vCPU-hours."]}}